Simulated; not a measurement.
{"fragment": "H", "formula": "H", "covered_by": "O*, 10 in the cell, or 9.1 a nm²", "face": "Ir(211)", "about": "Part of a network of reactions for the thermal atomic layer deposition of Ir on itself. The slab was cut from the crystal at rev-vdW-DF2's lattice (a = 3.859 Å), and is 8.5 Å thick, with its lowest 50% of atoms held. It has (111) terraces three atoms wide, between (100) steps. In rev-vdW-DF2's tests of this slab with Cl, CO and an adatom, a finer k-mesh than the energies' moved an energy of adsorption by up to 0.008 eV (0.4%), a wider cell (where the site was the same) by 0.009 eV (0.5%), and more held layers by 0.02 eV (1.2%), where the percentages are of those energies' mean size.", "method": "Plane-wave PAW DFT in our DFT code. rev-vdW-DF2 made the structures and vibrations, from starts that learned potentials proposed, and r²SCAN+rVV10, optB88-vdW and RPBE are single points on those structures. optB88-vdW is close kin to rev-vdW-DF2, so their agreement shows little. RPBE has no dispersion, so it binds large fragments too weakly, to the slab and to each other. A star marks what is adsorbed. Energies are electronic, with no zero-point energy unless they say so. PET-MAD ran with D3 dispersion. The slab is Ir72, with its lowest 36 atoms held, in a cell of 1.09 nm² by 22.5 Å, with a dipole correction. Its k-mesh is 2×2 shifted for structures and 3×3 shifted for energies, which are extrapolated from a Gaussian smearing of 0.2 eV. Each energy had a search for lower electronic states. rev-vdW-DF2's also tested for a magnet, and the other methods have spin only where it found one. In a bond or a structure the slab's atoms are marked (s) and the layer's (l), and z is from the slab's highest atom under the layer alone. Atoms count as bonded within 1.22 times the sum of their covalent radii plus 0.1 Å, and hollows of different stacking aren't told apart. Wavenumbers are with the slab held still, so by the reduced mass the stretch of a bond to one of its atoms is too low, by up to about half where that atom is much the lighter. The layer is held still too, so the stretch of a heavy atom's bond to one of its light atoms can be several times too low. The layer's copies are spectators, and whatever the equation names is added to them. Every structure has that same count, which stay whole on the slab but are arranged anew, and its energy is taken against the layer alone, as its own search arranged it, which needn't be the lowest way. What is added can squeeze the spectators into the rest of a small cell, which can cost more than on a wide face at this coverage. Only a metal atom that is added, bare or in a complex, may bond to spectators, and not if one of its ligands is their like. Any other bond to one counts as another species, and so as another step. Whether such a layer would form, or last at a process's temperature, isn't tested here.", "the_layer_alone_in_rev-vdW-DF2": {"copies_by_their_bonds": {"O to 2 Ir": 6, "O to 3 Ir": 4}}, "known_errors": ["Against 9 binding energies of H, O and small molecules on Ru, Rh and Ir, derived from measurements, the mean absolute error was 0.33 eV (29% of the mean size) in rev-vdW-DF2, 0.49 (43%) in r²SCAN+rVV10, 0.33 (29%) in optB88-vdW and 0.29 (25%) in RPBE. In rev-vdW-DF2, all of them were too strong. RPBE's error is mostly that of NH₃ and two alkanes, which it binds too weakly or not at all. In rev-vdW-DF2, 7 differences between them of over 0.2 eV (0.61 on average) were 25% off, and 100% had the right sign. So rev-vdW-DF2 missed our pass mark (0.2 eV and 25%, with differences under 50% off and 85% right in sign). Trends between faces are barely tested. No measured case had a halogen, a precursor or a large ligand, or was on Mo or a compound.", "That check is of clean faces. Among spectators only two values were checked, water's binding among O on Ru and CO's barrier to burning among O on Rh (with 0.44 of a layer, against the measured 0.5), and the mean absolute error was 0.18 eV (20% of the mean size) in rev-vdW-DF2, 0.33 (37%) in r²SCAN+rVV10, 0.18 (21%) in optB88-vdW and 0.27 (30%) in RPBE. These are too few for a pass.", "A lower arrangement may exist. A fragment that is no step's reactant has seldom had such a start.", "Of 161 random states and tops on covered faces, a search twice as long from another seed found one lower by over 0.1 eV for 29 (18%), by 1.12 eV at most, and only a higher one for 25. It found one for 1 of the 2 that had none.", "In 14 random cases with no spin in the narrower cells, VASP's r²SCAN+rVV10 gave the saddles' heights over their two ends within 0.008 eV of this program's on average (1.0% of their mean size), and 0.04 eV at worst."], "search": "The learned potential PET-MAD relaxed 68 starts, and then 32 changes to the lowest. Some were set aside, as it bonded to a spectator (12 starts). Another learned potential relaxed the lowest again. DFT relaxed 5 of the proposed structures.", "reaction": "0.5 H2(g) → H*", "its_energy_eV": {"covered": {"rev-vdW-DF2": -0.41, "r²SCAN+rVV10": -0.62, "optB88-vdW": -0.35, "RPBE": -0.23, "range": "0.39 eV, 97% of their mean size (0.27 eV without RPBE)", "signs": "agree"}, "clean": {"rev-vdW-DF2": -0.77, "r²SCAN+rVV10": -0.91, "optB88-vdW": -0.71, "RPBE": -0.65}}, "rise_from_the_clean_face_eV": {"rev-vdW-DF2": 0.36, "r²SCAN+rVV10": 0.3, "optB88-vdW": 0.37, "RPBE": 0.41, "range": "0.11 eV, 31% of their mean size (0.07 eV without RPBE)", "signs": "agree"}, "in_rev-vdW-DF2": {"bonded": "H to 2 Ir", "bonded_on_the_clean_face": "H to 2 Ir", "bonds_to_the_slab_Å": {"H1–Ir(s)": [1.75, 1.75]}, "bader_charge_e": -0.07, "work_function_eV": {"the_layer_alone": 6.94, "with_it": 6.92}, "wavenumbers_cm-1": "620 1186 1524", "to_the_nearest_spectators_Å": ["H1–O(l) 2.43", "H1–O(l) 2.45", "H1–O(l) 3.05"], "structure_Å": "H1 0.00 0.00 0.11; Ir(s) 0.23 0.31 -1.59; Ir(s) -1.10 -1.36 0.08; O(l) -2.07 -0.24 1.36; O(l) 0.17 -2.09 1.38; O(l) 3.01 -0.47 0.16"}, "run_times": ["a search for a fragment's layers with the learned potential PET-MAD (94 atoms): 4,144 s on 16 vCPUs (AMD EPYC).", "anneals by molecular dynamics, and relaxations with a learned potential, and not DFT (82 atoms): 104 s on one shared H100.", "relaxations with a learned potential, and not DFT, 2 runs (82 to 83 atoms): 1 to 2 s each on one shared H100.", "rev-vdW-DF2 relaxation of a slab in our DFT code, 10 runs (82 to 83 atoms): 67 to 259 s each on 16 vCPUs (AMD EPYC, Intel Xeon).", "rev-vdW-DF2 single point on a slab in our DFT code, with a search for lower electronic states, 6 runs (82 to 83 atoms): 42 to 748 s each on 16 vCPUs (AMD EPYC, Intel Xeon).", "a search for a fragment's poses with the learned potential PET-MAD (73 atoms): 38 s on 16 vCPUs (AMD EPYC).", "a search for a fragment's poses among spectators with the learned potential PET-MAD (83 atoms): 313 s on 16 vCPUs (AMD EPYC).", "r²SCAN+rVV10 single point on a slab in our DFT code, with a search for lower electronic states, 3 runs (82 to 83 atoms): 169 to 332 s each on 16 vCPUs (AMD EPYC, Intel Xeon).", "optB88-vdW single point on a slab in our DFT code, with a search for lower electronic states, 3 runs (82 to 83 atoms): 74 to 183 s each on 16 vCPUs (AMD EPYC, Intel Xeon).", "RPBE single point on a slab in our DFT code, with a search for lower electronic states, 3 runs (82 to 83 atoms): 42 to 121 s each on 16 vCPUs (AMD EPYC, Intel Xeon).", "rev-vdW-DF2 force constants of an adsorbate by finite differences in our DFT code (83 atoms): 115 s on 16 vCPUs (AMD EPYC)."]}